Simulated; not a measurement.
{"formula": "GdPtGe", "space_group": "Pnma", "property": "Bader charges", "method": {"name": "r²SCAN, with Bader's analysis of the density", "program": "our DFT code", "known_error": "In our tests on over 100 crystals, our DFT code's and VASP's mean charges of an element differed by 0.01 e in the median, and by about 0.3 e at most, in perchlorates, where our DFT code's match a calculation with all the electrons."}, "notes": ["A Bader charge is not an oxidation state: in a salt it's usually smaller, and in an alloy it also counts how the atoms share the space.", "Our own script averages the atoms' charges, and gives any maximum of the density on a bond between two like atoms of a non-metal or metalloid to those atoms.", "Electrons between the atoms, as in an electride, count as an atom's unless the density has a maximum there.", "The values leave out spin–orbit coupling.", "The remaining notes are on the crystal's structure and ground state.", "A real form can lie above another if it is made at high pressure or temperature. DFT can also misrank two forms, as r²SCAN puts rutile above anatase, and hcp Co above bcc.", "r²SCAN can choose the wrong magnetic order in a metal."], "caution": "The crystal's structure or ground state is in some doubt; see the notes after the results.", "values": {"mean_charges_e": {"Gd": 1.64, "Pt": -1.43, "Ge": -0.21}, "mean_basin_volumes_Å3": {"Gd": 16.7, "Pt": 24.6, "Ge": 18.0}}, "structure": {"cell": {"a": 7.117, "b": 4.384, "c": 7.607}, "sites": [["Gd", "4c", 0.004, 0.25, 0.2045], ["Pt", "4c", 0.2956, 0.25, 0.916], ["Ge", "4c", 0.1888, 0.25, 0.5881]], "relaxed_in": "r²SCAN", "starting_structure": "a calculated one from the Materials Project"}, "ground_state": {"method": "r²SCAN", "program": "our DFT code", "energy_above_hull_meV_per_atom": 14, "magnetic_order": "antiferromagnetic", "kind_of_order_is_decided_in_this_method": false}, "notes_on_the_results": {"notes": ["The remaining notes are on the crystal's structure and ground state.", "The crystal lies 14 meV per atom above another structure of this formula, one built by analogy with a form of SmPtGe, in space group Pmmn.", "The magnetic order is undecided, since the lowest states are too close to rank with confidence."]}, "run_times": {"this_property": ["Our DFT code, r²SCAN single point with Bader charges (24 atoms, 192 k-points, spin-polarised): 3.8 min on 16 vCPUs (AMD EPYC)."]}}